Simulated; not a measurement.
{"formula": "Ca3(BO3)2", "space_group": "Pnnm", "property": "spin–orbit splittings at the band edges", "method": {"name": "r²SCAN with spin–orbit coupling", "program": "dft", "known_error": "In our tests on 11 semiconductors with no atom heavier than tellurium, r²SCAN's split-off energies were typically 5% under the measured ones (in Carrier and Wei, arXiv:cond-mat/0403409), while its gaps are usually too narrow, and its spin splittings have had only one test against measurement (Sakano et al., arXiv:1205.3005)."}, "notes": ["The bands, and so the gap, were made self-consistent with spin–orbit coupling, with no atom moved.", "The crystal has an inversion, which with time reversal keeps every level twofold, so no band's spins are split.", "The remaining notes are on the crystal's structure and ground state.", "The gap in r²SCAN is typically 20 to 30% too narrow, by our tests."], "values": {"r²SCAN_gap_without_the_coupling_eV": 5.05, "r²SCAN_gap_with_the_coupling_eV": 5.05, "valence_top_at": "Γ", "conduction_bottom_at": "Γ", "valence_spin_splitting_meV": 0, "valence_spin_splitting_coefficient_α_eV_Å": 0, "conduction_spin_splitting_meV": 0, "conduction_spin_splitting_coefficient_α_eV_Å": 0}, "structure": {"cell": {"a": 4.832, "b": 6.105, "c": 9.224}, "sites": [["Ca", "2a", 0, 0, 0], ["Ca", "4f", 0, 0.5, 0.1875], ["B", "4g", 0.4628, 0.2595, 0], ["O", "4g", 0.2613, 0.6843, 0], ["O", "8h", 0.1794, 0.7195, 0.3714]], "relaxed_in": "r²SCAN", "starting_structure": "a guess, made by putting other elements into another crystal's structure, and relaxing or resizing it with learned potentials"}, "ground_state": {"method": "r²SCAN", "program": "dft", "energy_above_hull_meV_per_atom": 28, "magnetic_order": "none"}, "notes_on_the_results": {"notes": ["Without the coupling, neither edge is a threefold level that lies clear of the other bands, so no split-off energy is given.", "The remaining notes are on the crystal's structure and ground state.", "The crystal lies 28 meV per atom above another structure of this formula, a measured one (COD 9007607) in space group R-3c."]}, "run_times": {"this_property": ["r²SCAN+SOC single point with band energies (22 atoms, 36 k-points, with a search for the band edges over many further k-points): 17 s on 16 vCPUs (AMD EPYC)."]}}